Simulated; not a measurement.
{"formula": "Ti11Rh4Pd9", "space_group": "Cmmm", "property": "electric field gradients and quadrupole couplings", "method": {"name": "r²SCAN", "program": "our DFT code", "known_error": "In our tests on 74 crystals, none a known magnet or with a U, 83 quadrupole couplings lay typically 10% from the measured ones, but small ones can be far off, and in four salts with nearly degenerate d orbitals Fe's Mössbauer splittings were mostly 1.6 to 3 times too large."}, "notes": ["The gradients are for atoms at rest. Vzz is the tensor's principal value of largest size. A coupling is the size of eQVzz/h, for the isotope's tabulated quadrupole moment Q (Stone, IAEA, INDC(NDS)-0833, 2021). A site's number counts its element's sites in the structure's order.", "The gradients are those of the magnetic state, whose order, uneven filling of the orbitals or slight distortion can give a site a gradient or an asymmetry that the structure's symmetry forbids. Where it makes a site's atoms differ, the largest is given. An NQR line leaves out the hyperfine field of that order, which would split it.", "The remaining notes are on the crystal's structure and ground state.", "r²SCAN can give a metal moments that are too large, or that the real one lacks, and can choose the wrong order."], "caution": "Some of these results are doubtful; see the notes after them.", "values": {"sites": {"Ti1": {"Vzz_1e21_V_per_m2": 0.39, "asymmetry": 0.53, "Vzz_axis": "along a", "isotope": "49Ti", "quadrupole_coupling_size_MHz": 2.32, "highest_NQR_line_MHz": 0.481}, "Ti2": {"Vzz_1e21_V_per_m2": 2.63, "asymmetry": 0.59, "Vzz_axis": "along a", "isotope": "49Ti", "quadrupole_coupling_size_MHz": 15.7, "highest_NQR_line_MHz": 3.24}, "Ti3": {"Vzz_1e21_V_per_m2": 1.05, "asymmetry": 0.66, "Vzz_axis": "along c (towards a neighbouring Ti)", "isotope": "49Ti", "quadrupole_coupling_size_MHz": 6.24, "highest_NQR_line_MHz": 1.28}, "Ti4": {"Vzz_1e21_V_per_m2": 3.84, "asymmetry": 0.5, "Vzz_axis": "along b", "isotope": "49Ti", "quadrupole_coupling_size_MHz": 23.0, "highest_NQR_line_MHz": 4.79}, "Ti5": {"Vzz_1e21_V_per_m2": -1.4, "asymmetry": 0.89, "Vzz_axis": "at 36° to its shortest bond (to Rh)", "isotope": "49Ti", "quadrupole_coupling_size_MHz": 8.36, "highest_NQR_line_MHz": 1.64}, "Rh": {"Vzz_1e21_V_per_m2": 4.02, "asymmetry": 0.32}, "Pd1": {"Vzz_1e21_V_per_m2": 2.18, "asymmetry": 0.37, "isotope": "105Pd", "quadrupole_coupling_size_MHz": 34.8, "highest_NQR_line_MHz": 10.2}, "Pd2": {"Vzz_1e21_V_per_m2": -3.3, "asymmetry": 0.34, "isotope": "105Pd", "quadrupole_coupling_size_MHz": 52.7, "highest_NQR_line_MHz": 15.5}, "Pd3": {"Vzz_1e21_V_per_m2": -5.15, "asymmetry": 0.08, "isotope": "105Pd", "quadrupole_coupling_size_MHz": 82.1, "highest_NQR_line_MHz": 24.6}}}, "structure": {"cell": {"a": 12.418, "b": 20.277, "c": 2.935}, "sites": [["Ti", "2a", 0, 0, 0], ["Ti", "4g", 0.2827, 0, 0], ["Ti", "4i", 0, 0.1718, 0], ["Ti", "4i", 0, 0.3709, 0], ["Ti", "8p", 0.2257, 0.1742, 0], ["Rh", "8q", 0.1611, 0.4026, 0.5], ["Pd", "2c", 0.5, 0, 0.5], ["Pd", "8q", 0.1129, 0.2672, 0.5], ["Pd", "8q", 0.119, 0.0754, 0.5]], "relaxed_in": "r²SCAN", "starting_structure": "a calculated one from the Alexandria database"}, "ground_state": {"method": "r²SCAN", "program": "our DFT code", "energy_above_hull_meV_per_atom": 42, "magnetic_order": "antiferromagnetic"}, "notes_on_the_results": {"notes": ["At Ti1, a coarser mesh of k-points changes the gradient by 6%.", "The gradient at Pd1, Pd2 and Pd3 is what is left of large parts that cancel. In our repeats of gradients over 0.3 × 10²¹ V/m² that passed our other checks, our DFT code's and VASP's sizes differed by over a quarter at 3 of 36 sites of Pd and 12 of 55 of Pt.", "At Rh, Pd1, Pd2 and Pd3, a coarser mesh of k-points may change the gradient by up to a quarter, or by 0.04 × 10²¹ V/m² where it is small.", "Where the asymmetry is near 1, Vzz's sign and axis say little."]}, "run_times": {"this_property": ["Our DFT code, r²SCAN single point with electric field gradients, 2 runs (24 atoms, spin-polarised): 3.0 min (264 k-points) and 12 min (512 k-points) on 16 vCPUs (Intel Xeon)."]}}